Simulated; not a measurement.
{"formula": "AgMn(SeO4)2", "space_group": "P-1", "property": "magnetic ordering temperature, exchange couplings and magnons", "method": {"name": "r²SCAN fit to collinear orders' energies, with a classical Monte Carlo", "program": "The DFT code and UppASD 6.0.2", "known_error": "On insulators in our tests, it came within a quarter of the measured ordering temperature for 8 of 17, and was mostly too high."}, "notes": ["These values belong to the calculated collinear order, which may well not be the real one, and another order would have others.", "The couplings are from the energies of collinear orders, with the relaxed crystal held. 17 runs were made, in cells of up to 48 atoms. The k-meshes have 16 to 36 points.", "The magnons are from linear spin-wave theory without anisotropy.", "The Curie–Weiss temperature is much rougher than an ordering temperature, and can have the wrong sign where couplings compete.", "A coupling's neighbours are the number of such pairs that an atom of its first site has, on average.", "With the same couplings, quantum spins S would have mean-field and Curie–Weiss temperatures (S + 1)/S times as large as these classical ones.", "For Cr, Mn, Fe and Ni, r²SCAN's couplings are about 1.2 to 2.2 times too strong (judging by Alaei et al., arXiv:2504.15764). Classical spins order too low, which partly hides that in the temperature.", "The remaining notes are on the crystal's structure and ground state.", "r²SCAN can choose the wrong magnetic order, or give one to a crystal that really has none."], "caution": "Some of these results are doubtful; see the notes after them.", "values": {"neel_temperature_K": 7.5, "mean_field_temperature_K": 21, "curie_weiss_temperature_K": -17, "model_keeps_the_order": true, "magnon_bandwidth_meV": 3.0, "fastest_magnon_speed_km_per_s": 1.9, "slowest_magnon_speed_km_per_s": 0.19, "mean_spins_with_what_they_induce_μB": {"Mn": 4.0}, "chief_couplings": [{"pair": "Mn–Mn", "distance_Å": 4.81, "neighbours": 2, "spins": "opposed", "J_meV": -0.02}, {"pair": "Mn–Mn", "distance_Å": 4.88, "neighbours": 2, "spins": "parallel", "J_meV": 0.29}, {"pair": "Mn–Mn", "distance_Å": 5.0, "neighbours": 2, "spins": "opposed", "J_meV": -2.44}, {"pair": "Mn–Mn", "distance_Å": 7.81, "neighbours": 2, "spins": "opposed", "J_meV": -0.01}]}, "structure": {"cell": {"a": 4.806, "b": 4.879, "c": 7.811, "alpha": 75.79, "beta": 73.01, "gamma": 62.22}, "sites": [["Ag", "1a", 0, 0, 0], ["Mn", "1h", 0.5, 0.5, 0.5], ["Se", "2i", 0.2299, 0.2437, 0.2639], ["O", "2i", 0.1191, 0.4701, 0.6538], ["O", "2i", 0.2207, 0.9021, 0.3282], ["O", "2i", 0.3061, 0.3191, 0.0458], ["O", "2i", 0.4782, 0.7564, 0.6601]], "relaxed_in": "r²SCAN", "starting_structure": "a calculated one from the Alexandria database"}, "ground_state": {"method": "r²SCAN", "program": "dft", "energy_above_hull_meV_per_atom": 94, "magnetic_order": "antiferromagnetic"}, "notes_on_the_results": {"notes": ["They are fitted to E = −Σ J e·e over pairs of unit vectors, so a positive J favours parallel spins. There are 7 couplings, out to 8.5 Å, which take in those of longer bonds. Of the couplings, 3 are too small to tell from none, and taken as none. The fit has no separate term for one bond within that reach, at 8.29 Å, so its coupling is either missing or taken in by others. The fit misses the energies by 0.02 meV per spin, where those energies span 5.5 meV per spin.", "All of one atom's couplings add up to: Mn +5.52 meV. In such a sum each counts as positive where it favours this order. In the model, parallel spins lie 4.9 meV per spin above this order, with the structure held.", "In the model this order is stable against every small turn, so no spiral, canting or other order lies lower.", "In one direction its order has next to no stiffness, since its layers or chains are hardly coupled or since couplings cancel, and a lone layer or chain of such spins never quite orders. So the Monte Carlo's figure is only an estimate: the temperature at which the order spreads across the finite sample that was simulated, or across one of its layers. Whether and where the real crystal orders would depend on its anisotropy and on quantum fluctuations, which are left out.", "The remaining notes are on the crystal's structure and ground state.", "The crystal's relaxation began in space group R-3 with 12 atoms in the primitive cell, and didn't keep that symmetry.", "Without a U, the gap in r²SCAN of a compound with moments on an open d shell can be several times too narrow."]}, "run_times": {"this_property": ["r²SCAN single point, 17 runs (spin-polarised): from 11 s (24 atoms, 36 k-points) to 43 s (48 atoms, 3×3×3 k-mesh) on 16 vCPUs (AMD EPYC), summing to 6.3 min.", "UppASD, classical Heisenberg Monte Carlo temperature scan with the model's ground state and spin waves (2 spins and 8 couplings per cell, supercells of some thousands of spins): 37 s on 16 vCPUs (Intel Xeon).", "Together these used 1.9 vCPU-hours."]}}